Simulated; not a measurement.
{"formula": "Sr2TbCu2GaO7", "space_group": "Ima2", "property": "effective masses", "method": {"name": "r²SCAN without spin–orbit coupling or phonons, as the bare bands' conductivity masses, averaged over each edge's carriers at 300 K", "program": "Our DFT code and BoltzTraP2 26.3.1", "known_error": "We have no test on magnets, whose masses depend strongly on the functional."}, "notes": ["A carrier's mass is the harmonic mean over directions.", "The distance to the next band is the least at one k-point, among the states within 0.1 eV of the edge.", "Real 4f levels, which are left out, can lie within the gap, and then take the place of a band edge.", "The moments are held in their order, which a real crystal may have lost at 300 K. Another order, even of nearly the same energy, can halve or double a heavy mass.", "Values are capped at 50 mₑ. A heavier mass is only rough, and the interpolation's noise can make it far too light.", "Coordinates of k are in the reciprocal axes of the conventional cell.", "The remaining notes are on the crystal's structure and ground state.", "Tb is calculated as trivalent, with its 4f electrons held in the core, so their moment and levels are left out. Its PAW file is pslibrary's, regenerated with an added f projector that was set by agreement with VASP.", "Tb's filled 4f level can really lie above the anions' bands, and narrow the gap greatly.", "r²SCAN can choose the wrong magnetic order, or give one to a crystal that really has none."], "caution": "Some of these results are doubtful; see the notes after them.", "values": {"electron_mass_mₑ": 1.0, "electron_masses_by_direction_mₑ": {"along c": 0.69, "along b": 0.7, "along a": 43}, "electron_density_of_states_mass_mₑ": 2.1, "effective_density_of_conduction_states_at_300_K_per_cm3": 7.6e+19, "conduction_bottom_at": "zone-boundary point k = (0, 0.5, 0.5)", "distance_to_the_next_conduction_band_of_its_spin_eV": 0.01, "hole_mass_mₑ": 0.58, "hole_masses_by_direction_mₑ": {"along b": 0.32, "along c": 0.49, "along a": "over 50"}, "hole_density_of_states_mass_mₑ": 2.3, "effective_density_of_valence_states_at_300_K_per_cm3": 8.6e+19, "valence_top_at": "zone-boundary point k = (0.5, 0.5, 0)", "distance_to_the_next_valence_band_of_its_spin_eV": 0.0}, "structure": {"cell": {"a": 22.905, "b": 5.469, "c": 5.374}, "sites": [["Sr", "8c", 0.151, 0.0155, 0], ["Tb", "4a", 0, 0, 0.0025], ["Cu", "8c", 0.0715, 0.5007, 0.0029], ["Ga", "4b", 0.25, 0.57, 0.9603], ["O", "4b", 0.25, 0.6176, 0.6104], ["O", "8c", 0.0624, 0.2473, 0.2503], ["O", "8c", 0.0647, 0.7518, 0.7548], ["O", "8c", 0.1761, 0.042, 0.5244]], "relaxed_in": "r²SCAN", "starting_structure": "a calculated one from the Materials Project"}, "ground_state": {"method": "r²SCAN", "program": "our DFT code", "energy_above_hull_meV_per_atom": 0, "magnetic_order_without_4f_moments": "antiferromagnetic"}, "notes_on_the_results": {"notes": ["Holes, whose edge lies at the zone-boundary point k = (0.5, 0.5, 0): 0.32 mₑ along b, 0.49 along c and over 840 along a, with a harmonic mean of 0.58. Their density-of-states mass, with all bands and valleys, is 2.27 mₑ. At the edge's own wavevector, the next band of its spin lies 0.02 eV lower. Among the states within 0.1 eV of the edge, that vertical distance falls to zero.", "The gap of these bands, 0.47 eV, is well under HSE06's, 2.77, but HSE06 can overstate the gaps of such compounds, so either may be the nearer.", "The remaining notes are on the crystal's structure and ground state.", "Without a U, the gap in r²SCAN of a compound with moments on an open d shell can be several times too narrow."]}, "run_times": {"this_property": ["Our DFT code, r²SCAN single point with band energies, 7 runs (26 atoms, 147 k-points, spin-polarised): from 68 s (bands at 1 k-point) to 3.7 min (bands at 286 k-points) on 16 vCPUs (AMD EPYC), summing to 18 min.", "BoltzTraP2, band interpolation and Boltzmann transport (26 atoms, 8 bands, 840 irreducible k-points): 40 s on 4 vCPUs (AMD EPYC).", "Together these used 4.9 vCPU-hours."]}}